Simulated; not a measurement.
{"series": "Loss of OH from Y(OH)Z2 as a radical, in the gas", "what_changes": "the ligand Z, which stays", "about": "These values are gathered from the members' own records, and the series may have further members that aren't given here. A pair of members is compared in the methods that have both. The methods disagree on it if two put it in opposite orders, each by more than any stated margin, and it's otherwise too close to tell if one is within that margin. Signs are counted likewise. A percentage is null where the mean size is within the margin. Agreement between methods doesn't show that they're right.", "quantities": [{"quantity": "the reaction's enthalpy at 298 K, in kJ/mol", "methods_and_checks": ["Single points, in Gaussian bases, on PBE0-D3(BJ) structures, with shared vibrational and spin–orbit terms. CCSD(T) is in a triple-zeta basis, with MP2's correction to quadruple zeta. A member may never have been made. The check that follows covers only the members that are marked as within it. On 30 measured transition metals' bond enthalpies (nearly all to F, Cl or methyl, and none of them to Zr or Hf), ωB97M-V is off by a mean of 18 kJ/mol (4.8%), and passes the marks that were set beforehand."], "members": [{"member": "YCp2(OH) (Z = Cp)", "note": "The DFT code warned of YCp2 in CCSD(T) (large singles), so that method's value is less sure.", "ωB97M-V": 535.4, "PBE0-D3(BJ)": 511.5, "r²SCAN-D4": 517.2, "ωB97M(2)": 525.5, "CCSD(T)": 530.4}, {"member": "YCl2(OH) (Z = Cl)", "ωB97M-V": 545.9, "PBE0-D3(BJ)": 525.0, "r²SCAN-D4": 529.5, "ωB97M(2)": 537.0, "CCSD(T)": 542.1}, {"member": "Y(OH)3 (Z = OH, hydroxo)", "ωB97M-V": 522.3, "PBE0-D3(BJ)": 496.7, "r²SCAN-D4": 501.3, "ωB97M(2)": 509.9, "CCSD(T)": 516.8}], "agreement": {"margin": 4.0, "all methods": {"on_each_member's_sign": {"agree": 3, "disagree": 0}, "on_each_pair's_order": {"agree": 3, "disagree": 0}}, "PBE0-D3(BJ) against ωB97M-V": {"on_each_member's_sign": {"agree": 3, "disagree": 0}, "on_each_pair's_order": {"agree": 3, "disagree": 0}, "mean_difference": -23.5, "mean_absolute_difference_as_percent_of_the_mean_size": 4.4, "mean_absolute_difference_in_changes_between_members_as_percent_of_their_mean_size": 19.9}, "r²SCAN-D4 against ωB97M-V": {"on_each_member's_sign": {"agree": 3, "disagree": 0}, "on_each_pair's_order": {"agree": 3, "disagree": 0}, "mean_difference": -18.5, "mean_absolute_difference_as_percent_of_the_mean_size": 3.5, "mean_absolute_difference_in_changes_between_members_as_percent_of_their_mean_size": 19.5}, "ωB97M(2) against ωB97M-V": {"on_each_member's_sign": {"agree": 3, "disagree": 0}, "on_each_pair's_order": {"agree": 3, "disagree": 0}, "mean_difference": -10.4, "mean_absolute_difference_as_percent_of_the_mean_size": 1.9, "mean_absolute_difference_in_changes_between_members_as_percent_of_their_mean_size": 14.8}, "CCSD(T) against ωB97M-V": {"on_each_member's_sign": {"agree": 3, "disagree": 0}, "on_each_pair's_order": {"agree": 3, "disagree": 0}, "mean_difference": -4.77, "mean_absolute_difference_as_percent_of_the_mean_size": 0.9, "mean_absolute_difference_in_changes_between_members_as_percent_of_their_mean_size": 7.2}}}, {"quantity": "the length of the bond that breaks, in Å", "methods_and_checks": ["Relaxed in PBE0-D3(BJ), in the DFT code. On 33 measured gas-phase bond lengths, PBE0-D3(BJ) is off by a mean of 0.009 Å (0.5%), and passes the marks that were set beforehand."], "members": [{"member": "YCp2(OH) (Z = Cp)", "PBE0-D3(BJ)": 2.019}, {"member": "YCl2(OH) (Z = Cl)", "PBE0-D3(BJ)": 1.974}, {"member": "Y(OH)3 (Z = OH, hydroxo)", "PBE0-D3(BJ)": 2.023}]}]}